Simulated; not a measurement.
{"material": "amorphous B₄₄Si₃₉Ca₁₇ oxide", "nominal_atomic_percent": {"B": 16.86, "Ca": 6.51, "O": 61.69, "Si": 14.94}, "how_its_cells_were_made": "The learned potential PET-MAD-S 1.6 cooled 6 melts of about 100 atoms (starting temperature 3700 to 4500 K) at 100 to 120 K/ps, with its pressure corrected to DFT's, to 45% of their starting temperature, and then to 300 K in a few ps. VASP, in r²SCAN+rVV10 without spin, then relaxed each glass's atoms and volume at 0 K. Springs kept the hot anions from pairing. So fast a quench leaves more disorder than a real glass has, and the composition may really crystallise or unmix.", "cell": "Number 3 of 6. One cell's values scatter about the glass's.", "atoms_in_the_cell": {"B": 16, "Ca": 7, "O": 61, "Si": 15}, "structure": {"method": "A learned potential's quench, last relaxed in r²SCAN+rVV10 by our DFT code.", "cubic_cell_side_angstrom": 10.694, "positions_angstrom": {"B": [[4.77, 4.78, 7.62], [1.6, 1.92, 10.01], [9.04, 6.98, 8.56], [7.61, 5.04, 1.69], [3.77, 6.69, 9.68], [9.51, 10.13, 4.56], [0.12, 3.93, 5.46], [9.02, 3.09, 6.8], [7.92, 6.89, 10.29], [2.41, 4.28, 4.7], [10.33, 8.24, 10.68], [10.18, 5.03, 7.43], [2.03, 10.61, 5.48], [7.99, 1.3, 4.28], [6.34, 8.46, 3.52], [5.35, 9.82, 7.63]], "Ca": [[0.81, 3.34, 2.19], [6.04, 4.63, 10.14], [10.17, 4.77, 10.31], [6.45, 7.1, 6.59], [8.34, 9.48, 1.64], [1.28, 9.69, 2.86], [3.24, 7.6, 4.28]], "O": [[4.37, 10.58, 8.16], [4.59, 5.83, 6.9], [7.69, 5.51, 2.91], [2.68, 1.64, 9.1], [10.16, 7.98, 1.39], [7.13, 7.93, 0.1], [9.8, 10.09, 3.25], [8.95, 8.04, 7.63], [6.09, 9.47, 2.52], [0.89, 7.85, 10.15], [8.05, 6.21, 5.43], [3.14, 5.63, 10.33], [7.88, 2.4, 6.97], [1.55, 3.5, 10.0], [3.92, 4.08, 8.5], [4.62, 8.98, 0.35], [9.41, 3.93, 7.83], [7.56, 1.23, 0.94], [6.66, 1.43, 4.55], [1.77, 0.91, 4.44], [10.25, 10.34, 7.83], [8.68, 0.43, 5.05], [2.07, 9.35, 5.14], [7.69, 8.05, 3.41], [0.99, 3.8, 4.44], [0.37, 5.42, 1.52], [4.65, 0.77, 1.24], [5.92, 10.15, 6.41], [4.27, 0.82, 4.74], [0.35, 1.4, 9.7], [4.0, 3.25, 0.33], [5.78, 8.7, 8.29], [3.19, 2.39, 2.76], [2.04, 9.86, 9.05], [9.96, 9.68, 10.46], [7.72, 6.41, 8.91], [0.31, 4.95, 6.36], [10.14, 6.06, 8.28], [0.88, 8.16, 7.44], [5.39, 1.97, 6.81], [6.13, 4.25, 7.83], [8.61, 0.91, 9.28], [3.45, 9.57, 2.66], [9.93, 6.62, 3.58], [2.01, 1.59, 0.72], [5.11, 6.85, 9.88], [8.5, 2.02, 3.23], [6.45, 2.18, 9.31], [2.82, 5.43, 4.35], [3.14, 3.19, 5.2], [9.58, 3.05, 1.08], [3.08, 7.48, 8.82], [1.59, 7.51, 2.78], [9.97, 9.19, 5.47], [9.75, 3.06, 5.64], [9.32, 7.33, 10.02], [7.11, 3.73, 1.49], [5.53, 7.98, 4.43], [7.9, 5.64, 0.47], [2.23, 0.51, 6.72], [6.53, 10.18, 10.07]], "Si": [[8.23, 2.51, 1.71], [2.81, 0.31, 8.21], [4.65, 9.86, 1.73], [0.26, 6.82, 2.32], [1.69, 8.3, 8.84], [3.07, 4.07, 9.89], [8.37, 6.61, 3.95], [3.11, 1.84, 4.32], [3.53, 1.92, 1.23], [10.06, 0.19, 9.34], [6.48, 2.67, 7.73], [5.81, 8.56, 10.0], [7.22, 0.9, 10.06], [5.6, 0.88, 5.63], [10.19, 8.93, 7.04]]}}, "density": {"method": "The volume that VASP's r²SCAN+rVV10 gave after the learned potential's quench.", "known_error": "It was 4% from the measured density (root mean square) in 45 oxide glasses and dense films.", "g_per_cm3": 2.51}, "thermal_conductivity": {"method": "Calculated by the harmonic theory of Allen and Feldman, in r²SCAN+rVV10 without spin, by our plane-wave PAW DFT code. That relaxed the cell's atoms again at its volume, to 0.003 eV/Å, and found its force constants by perturbation theory, at 500 eV and Γ. They were interpolated to 4×4×4 wavevectors, with the long-ranged forces of the Born charges. A mode's diffusivity sums its couplings to the others by the heat flux, and we gave that sum's delta function a Gaussian's standard deviation of 1.6 meV, which is four spacings of the lower half of the modes. The modes have Bose–Einstein statistics, and the structure is frozen at every temperature. Anharmonicity, the long free paths of sound waves, any electrons' heat and a film's interfaces are left out.", "known_error": "It usually reads low, and it failed its check on films. For about 55 bulk oxide glasses at room temperature, it gave a median 0.8 of the measured value, and 0.65 to 1.1 for eight in ten. About a quarter of those were measured as diffusivities, which we multiplied by our own heat capacities. For 19 oxide and nitride films the median was 0.8 too, but that range was 0.5 to 1.6, and it predicted the changes between one laboratory's films no better than assuming none. In–Zn and In–Ga–Zn oxides read 0.45 to 0.75, and no oxide of Hf or Zr could be checked. Other temperatures are nearly unchecked, and the cold values can be much lower still, as Si₃N₄'s was at 100 K.", "at_300_k_w_per_m_k": 0.852, "along_x_y_and_z_at_300_k_w_per_m_k": [0.819, 0.879, 0.858], "by_temperature_w_per_m_k": {"100 K": 0.448, "150 K": 0.606, "200 K": 0.714, "250 K": 0.792, "300 K": 0.852, "400 K": 0.936, "500 K": 0.991, "600 K": 1.03}}, "dielectric_response": {"method": "Perturbation theory in r²SCAN+rVV10 by our DFT code, on a shifted 2×2×2 mesh, with the ions' part from the harmonic modes at Γ. One soft mode can dominate that part in a cell.", "known_error": "These weren't themselves checked against measurements. In 356 oxide cells both constants were a median 2% above those of a method in VASP, whose static constant erred by about 25% against measured oxides. That one was 1.6 to 1.8 times too high for five of nine films with much La or Zr, and only 0.4 to 0.6 of the four highest measured constants, those of Nb₂O₅, SrTa₂O₆, LaLuO₃ and a bismuth borate.", "electronic_dielectric_constant": 2.47, "static_dielectric_constant": 6.58, "mean_born_charges_e": {"B": 2.24, "Ca": 2.38, "O": -1.67, "Si": 3.29}}, "run_times": ["r²SCAN+rVV10 relaxation, perturbation theory with a field and Allen–Feldman sums in our DFT code (99 atoms): 343 s on 16 vCPUs (AMD EPYC)."]}